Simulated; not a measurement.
{"material": "amorphous Be₀.₆Ga₀.₄O₁.₂ on 4H-SiC", "family": "amorphous insulators on GaN and silicon carbide", "design": {"channel": "4H-SiC", "host": "Be", "guest": "Ga", "share": 0.4, "nitrogen": 0}, "what": "one periodic stack of amorphous Be₀.₆Ga₀.₄O₁.₂ and 4H-SiC(0001), with two interfaces", "formula": "Be36Ga24C120H24O84Si120", "method": "Quenched from the melt with the learned potential PET-MAD, and partly relaxed in r²SCAN with the channel's inner planes held. The barriers use this stack's line-up, HSE06 edges for the channel, and dielectric-dependent PBE0 edges for the vibrating glass. The channel is two mirrored halves, whose backs are capped with hydrogen and face each other across a gap.", "check_against_measurements": {"summary": "Barriers for holes were compared with 18 photoemission values from three groups, mostly of simple oxides on GaN. A change of insulator within one group's values was 0.63 eV off, against 1.03 eV for predicting no change, but among the metal oxides alone it was hardly better than predicting no change. Barriers for electrons failed the same check (1.6 eV off, no better than no change), and oxynitrides, the interface's own dipole and the other properties are unchecked.", "properties": {"barrier for holes": {"bar": "missed, with an error in a change of 0.63 eV, where 0.5 was allowed and predicting no change gives 1.03", "least_change_taken_as_resolved": "0.65 eV"}}, "failed": {"barrier for electrons": "an error in a change of 1.63 eV, against a bar of 0.50 and 1.60 for predicting no change"}}, "known_limit": "Against 12 measured cases on GaN and SiC, ten of this method's conduction edges were within about 0.8 eV, as often high as low. MgO's was about 3 eV too low, and that of an oxide of Al and Ti 1.5 eV too high. So a change in the barrier for electrons between insulators was no better than predicting none.", "caveats": ["By our own rule, a cell is partly crystallised if its cations' strongest Bragg peak is over half a perfect crystal's. Glassy ones have 0.15 to 0.4 of it, and some lie between.", "The hybrid's gaps of these glasses can miss those of real films by about 2 eV either way. Silica's is 9.9 eV against a measured 8.9 (Afanas'ev and Stesmans, 2000), and MgO's barriers on GaN are 2.3 eV for holes and 0.1 for electrons, against a measured 1.2 and 2.8 (Supardan and colleagues, 2019)."], "quench_ps": 15.0, "partly_crystallised": false, "strongest_bragg_peak_of_the_cations": 0.223, "barriers_ev": {"electrons": 0.348, "holes": 2.8}, "r2scan_gap_at_one_k_point_ev": 2.777, "largest_force_left_ev_angstrom": 0.094, "structure_from_learned_potential": {"lattice_angstrom": [[9.228, 5.328, 0.0], [-9.228, 5.328, 0.0], [0.0, 0.0, 45.749]], "sites_fractional": [["Si", 0.006, 0.5075, 0.5988], ["Si", 0.1719, 0.8361, 0.5979], ["Si", 0.0001, 0.0007, 0.6003], ["Si", 0.1694, 0.3373, 0.6005], ["Si", 0.3419, 0.6734, 0.5992], ["Si", 0.3345, 0.1707, 0.5973], ["Si", 0.5024, 0.4997, 0.6008], ["Si", 0.6696, 0.841, 0.5984], ["Si", 0.5012, 0.0066, 0.598], ["Si", 0.6764, 0.3343, 0.5991], ["Si", 0.8351, 0.6678, 0.5998], ["Si", 0.8355, 0.1677, 0.5999], ["C", 0.1734, 0.6705, 0.5851], ["C", 0.3346, 0.0044, 0.5839], ["C", 0.1667, 0.1696, 0.5857], ["C", 0.3371, 0.5028, 0.5863], ["C", 0.5033, 0.8396, 0.5847], ["C", 0.5063, 0.3358, 0.5862], ["C", 0.6674, 0.6694, 0.5866], ["C", 0.8374, 0.0039, 0.585], ["C", 0.6708, 0.1681, 0.585], ["C", 0.8375, 0.5035, 0.5849], ["C", 0.0027, 0.8351, 0.5862], ["C", 0.0023, 0.3367, 0.5867], ["Si", 0.1679, 0.6671, 0.5439], ["Si", 0.3334, 0.0007, 0.5433], ["Si", 0.166, 0.167, 0.5443], ["Si", 0.334, 0.5004, 0.5446], ["Si", 0.5004, 0.8344, 0.5438], ["Si", 0.5015, 0.3341, 0.5443], ["Si", 0.6663, 0.6667, 0.5446], ["Si", 0.8341, 0.0008, 0.544], ["Si", 0.6675, 0.1668, 0.5439], ["Si", 0.8338, 0.5005, 0.544], ["Si", 0.0002, 0.8337, 0.5444], ["Si", 0.0003, 0.3336, 0.5446], ["C", 0.1667, 0.5, 0.5303], ["C", 0.3333, 0.8333, 0.5303], ["C", 0.1667, 1.0, 0.5303], ["C", 0.3333, 0.3333, 0.5303], ["C", 0.5, 0.6667, 0.5303], ["C", 0.5, 0.1667, 0.5303], ["C", 0.6667, 0.5, 0.5303], ["C", 0.8333, 0.8333, 0.5303], ["C", 0.6667, 1.0, 0.5303], ["C", 0.8333, 0.3333, 0.5303], ["C", 0.0, 0.6667, 0.5303], ["C", 0.0, 0.1667, 0.5303], ["Si", 0.1667, 0.5, 0.4889], ["Si", 0.3333, 0.8333, 0.4889], ["Si", 0.1667, 1.0, 0.4889], ["Si", 0.3333, 0.3333, 0.4889], ["Si", 0.5, 0.6667, 0.4889], ["Si", 0.5, 0.1667, 0.4889], ["Si", 0.6667, 0.5, 0.4889], ["Si", 0.8333, 0.8333, 0.4889], ["Si", 0.6667, 1.0, 0.4889], ["Si", 0.8333, 0.3333, 0.4889], ["Si", 0.0, 0.6667, 0.4889], ["Si", 0.0, 0.1667, 0.4889], ["C", 0.1667, 0.6667, 0.4752], ["C", 0.3333, 0.0, 0.4752], ["C", 0.1667, 0.1667, 0.4752], ["C", 0.3333, 0.5, 0.4752], ["C", 0.5, 0.8333, 0.4752], ["C", 0.5, 0.3333, 0.4752], ["C", 0.6667, 0.6667, 0.4752], ["C", 0.8333, 0.0, 0.4752], ["C", 0.6667, 0.1667, 0.4752], ["C", 0.8333, 0.5, 0.4752], ["C", 0.0, 0.8333, 0.4752], ["C", 0.0, 0.3333, 0.4752], ["Si", 0.1667, 0.6667, 0.4339], ["Si", 0.3333, 0.0, 0.4339], ["Si", 0.1667, 0.1667, 0.4339], ["Si", 0.3333, 0.5, 0.4339], ["Si", 0.5, 0.8333, 0.4339], ["Si", 0.5, 0.3333, 0.4339], ["Si", 0.6667, 0.6667, 0.4339], ["Si", 0.8333, 0.0, 0.4339], ["Si", 0.6667, 0.1667, 0.4339], ["Si", 0.8333, 0.5, 0.4339], ["Si", 0.0, 0.8333, 0.4339], ["Si", 0.0, 0.3333, 0.4339], ["C", 1.0, 0.5, 0.4203], ["C", 0.1667, 0.8333, 0.4203], ["C", 0.0, 0.0, 0.4203], ["C", 0.1667, 0.3333, 0.4203], ["C", 0.3333, 0.6667, 0.4203], ["C", 0.3333, 0.1667, 0.4203], ["C", 0.5, 0.5, 0.4203], ["C", 0.6667, 0.8333, 0.4203], ["C", 0.5, 1.0, 0.4203], ["C", 0.6667, 0.3333, 0.4203], ["C", 0.8333, 0.6667, 0.4203], ["C", 0.8333, 0.1667, 0.4203], ["Si", 1.0, 0.5, 0.3789], ["Si", 0.1667, 0.8333, 0.3789], ["Si", 0.0, 0.0, 0.3789], ["Si", 0.1667, 0.3333, 0.3789], ["Si", 0.3333, 0.6667, 0.3789], ["Si", 0.3333, 0.1667, 0.3789], ["Si", 0.5, 0.5, 0.3789], ["Si", 0.6667, 0.8333, 0.3789], ["Si", 0.5, 1.0, 0.3789], ["Si", 0.6667, 0.3333, 0.3789], ["Si", 0.8333, 0.6667, 0.3789], ["Si", 0.8333, 0.1667, 0.3789], ["C", 0.1667, 0.6667, 0.3651], ["C", 0.3333, 0.0, 0.3651], ["C", 0.1667, 0.1667, 0.3651], ["C", 0.3333, 0.5, 0.3651], ["C", 0.5, 0.8333, 0.3651], ["C", 0.5, 0.3333, 0.3651], ["C", 0.6667, 0.6667, 0.3651], ["C", 0.8333, 0.0, 0.3651], ["C", 0.6667, 0.1667, 0.3651], ["C", 0.8333, 0.5, 0.3651], ["C", 0.0, 0.8333, 0.3651], ["C", 0.0, 0.3333, 0.3651], ["H", 0.1667, 0.6667, 0.3417], ["H", 0.3333, 0.0, 0.3417], ["H", 0.1667, 0.1667, 0.3417], ["H", 0.3333, 0.5, 0.3417], ["H", 0.5, 0.8333, 0.3417], ["H", 0.5, 0.3333, 0.3417], ["H", 0.6667, 0.6667, 0.3417], ["H", 0.8333, 0.0, 0.3417], ["H", 0.6667, 0.1667, 0.3417], ["H", 0.8333, 0.5, 0.3417], ["H", 0.0, 0.8333, 0.3417], ["H", 0.0, 0.3333, 0.3417], ["Si", 0.9997, 0.5016, 0.0004], ["Si", 0.1586, 0.8309, 0.9993], ["Si", 0.9994, 0.0016, 0.9999], ["Si", 0.1672, 0.3339, 0.0012], ["Si", 0.3352, 0.6687, 0.9984], ["Si", 0.3304, 0.1682, 0.999], ["Si", 0.4969, 0.5013, 0.001], ["Si", 0.6653, 0.8344, 0.9988], ["Si", 0.5006, 0.0035, 0.9983], ["Si", 0.6654, 0.3386, 0.001], ["Si", 0.8299, 0.6656, 0.0001], ["Si", 0.8307, 0.17, 0.0008], ["C", 0.1669, 0.6681, 0.0125], ["C", 0.3301, 0.9995, 0.0117], ["C", 0.1663, 0.1676, 0.0143], ["C", 0.3323, 0.5022, 0.0142], ["C", 0.4994, 0.8364, 0.0129], ["C", 0.4972, 0.3344, 0.0137], ["C", 0.6647, 0.6672, 0.0136], ["C", 0.8316, 0.0024, 0.0127], ["C", 0.6646, 0.1699, 0.0138], ["C", 0.8339, 0.5015, 0.0142], ["C", 0.9955, 0.8325, 0.0142], ["C", 0.9994, 0.335, 0.0139], ["Si", 0.1671, 0.6672, 0.0546], ["Si", 0.3326, 0.9997, 0.0541], ["Si", 0.1669, 0.1667, 0.0551], ["Si", 0.3334, 0.5007, 0.0552], ["Si", 0.4998, 0.8339, 0.0544], ["Si", 0.4991, 0.3333, 0.0551], ["Si", 0.6664, 0.667, 0.0549], ["Si", 0.8328, 0.0001, 0.0546], ["Si", 0.6661, 0.1669, 0.0551], ["Si", 0.8337, 0.5004, 0.0553], ["Si", 0.9991, 0.8331, 0.055], ["Si", 0.9999, 0.3336, 0.0553], ["C", 0.1667, 0.5, 0.0687], ["C", 0.3333, 0.8333, 0.0687], ["C", 0.1667, 1.0, 0.0687], ["C", 0.3333, 0.3333, 0.0687], ["C", 0.5, 0.6667, 0.0687], ["C", 0.5, 0.1667, 0.0687], ["C", 0.6667, 0.5, 0.0687], ["C", 0.8333, 0.8333, 0.0687], ["C", 0.6667, 1.0, 0.0687], ["C", 0.8333, 0.3333, 0.0687], ["C", 0.0, 0.6667, 0.0687], ["C", 0.0, 0.1667, 0.0687], ["Si", 0.1667, 0.5, 0.1101], ["Si", 0.3333, 0.8333, 0.1101], ["Si", 0.1667, 1.0, 0.1101], ["Si", 0.3333, 0.3333, 0.1101], ["Si", 0.5, 0.6667, 0.1101], ["Si", 0.5, 0.1667, 0.1101], ["Si", 0.6667, 0.5, 0.1101], ["Si", 0.8333, 0.8333, 0.1101], ["Si", 0.6667, 1.0, 0.1101], ["Si", 0.8333, 0.3333, 0.1101], ["Si", 0.0, 0.6667, 0.1101], ["Si", 0.0, 0.1667, 0.1101], ["C", 0.1667, 0.6667, 0.1239], ["C", 0.3333, 0.0, 0.1239], ["C", 0.1667, 0.1667, 0.1239], ["C", 0.3333, 0.5, 0.1239], ["C", 0.5, 0.8333, 0.1239], ["C", 0.5, 0.3333, 0.1239], ["C", 0.6667, 0.6667, 0.1239], ["C", 0.8333, 0.0, 0.1239], ["C", 0.6667, 0.1667, 0.1239], ["C", 0.8333, 0.5, 0.1239], ["C", 0.0, 0.8333, 0.1239], ["C", 0.0, 0.3333, 0.1239], ["Si", 0.1667, 0.6667, 0.1651], ["Si", 0.3333, 0.0, 0.1651], ["Si", 0.1667, 0.1667, 0.1651], ["Si", 0.3333, 0.5, 0.1651], ["Si", 0.5, 0.8333, 0.1651], ["Si", 0.5, 0.3333, 0.1651], ["Si", 0.6667, 0.6667, 0.1651], ["Si", 0.8333, 0.0, 0.1651], ["Si", 0.6667, 0.1667, 0.1651], ["Si", 0.8333, 0.5, 0.1651], ["Si", 0.0, 0.8333, 0.1651], ["Si", 0.0, 0.3333, 0.1651], ["C", 1.0, 0.5, 0.1788], ["C", 0.1667, 0.8333, 0.1788], ["C", 0.0, 0.0, 0.1788], ["C", 0.1667, 0.3333, 0.1788], ["C", 0.3333, 0.6667, 0.1788], ["C", 0.3333, 0.1667, 0.1788], ["C", 0.5, 0.5, 0.1788], ["C", 0.6667, 0.8333, 0.1788], ["C", 0.5, 1.0, 0.1788], ["C", 0.6667, 0.3333, 0.1788], ["C", 0.8333, 0.6667, 0.1788], ["C", 0.8333, 0.1667, 0.1788], ["Si", 1.0, 0.5, 0.2201], ["Si", 0.1667, 0.8333, 0.2201], ["Si", 0.0, 0.0, 0.2201], ["Si", 0.1667, 0.3333, 0.2201], ["Si", 0.3333, 0.6667, 0.2201], ["Si", 0.3333, 0.1667, 0.2201], ["Si", 0.5, 0.5, 0.2201], ["Si", 0.6667, 0.8333, 0.2201], ["Si", 0.5, 1.0, 0.2201], ["Si", 0.6667, 0.3333, 0.2201], ["Si", 0.8333, 0.6667, 0.2201], ["Si", 0.8333, 0.1667, 0.2201], ["C", 0.1667, 0.6667, 0.2339], ["C", 0.3333, 0.0, 0.2339], ["C", 0.1667, 0.1667, 0.2339], ["C", 0.3333, 0.5, 0.2339], ["C", 0.5, 0.8333, 0.2339], ["C", 0.5, 0.3333, 0.2339], ["C", 0.6667, 0.6667, 0.2339], ["C", 0.8333, 0.0, 0.2339], ["C", 0.6667, 0.1667, 0.2339], ["C", 0.8333, 0.5, 0.2339], ["C", 0.0, 0.8333, 0.2339], ["C", 0.0, 0.3333, 0.2339], ["H", 0.1667, 0.6667, 0.2573], ["H", 0.3333, 0.0, 0.2573], ["H", 0.1667, 0.1667, 0.2573], ["H", 0.3333, 0.5, 0.2573], ["H", 0.5, 0.8333, 0.2573], ["H", 0.5, 0.3333, 0.2573], ["H", 0.6667, 0.6667, 0.2573], ["H", 0.8333, 0.0, 0.2573], ["H", 0.6667, 0.1667, 0.2573], ["H", 0.8333, 0.5, 0.2573], ["H", 0.0, 0.8333, 0.2573], ["H", 0.0, 0.3333, 0.2573], ["O", 0.9847, 0.0966, 0.7316], ["Be", 0.9941, 0.2739, 0.7398], ["Ga", 0.6635, 0.1875, 0.9459], ["Be", 0.2191, 0.01, 0.6937], ["O", 0.4919, 0.7659, 0.8091], ["O", 0.4407, 0.4618, 0.8582], ["O", 0.1491, 0.3446, 0.8597], ["O", 0.384, 0.6487, 0.7285], ["Be", 0.045, 0.4021, 0.8509], ["Be", 0.5287, 0.7761, 0.6538], ["O", 0.7084, 0.3313, 0.6346], ["O", 0.1086, 0.6982, 0.9086], ["O", 0.9431, 0.8396, 0.8141], ["O", 0.9445, 0.0877, 0.8316], ["Ga", 0.893, 0.2028, 0.8067], ["Be", 0.9532, 0.9872, 0.7593], ["O", 0.1927, 0.5783, 0.7734], ["O", 0.2209, 0.8115, 0.7355], ["O", 0.1647, 0.3342, 0.9654], ["Ga", 0.6739, 0.1399, 0.7192], ["O", 0.1707, 0.6238, 0.6838], ["O", 0.6649, 0.348, 0.9647], ["Ga", 0.28, 0.7798, 0.6619], ["O", 0.0537, 0.8752, 0.691], ["Ga", 0.1999, 0.2623, 0.7825], ["Ga", 0.6273, 0.927, 0.786], ["Be", 0.6666, 0.7741, 0.8899], ["O", 0.1838, 0.7864, 0.8068], ["O", 0.6597, 0.823, 0.9635], ["Be", 0.9804, 0.9733, 0.9037], ["O", 0.2533, 0.411, 0.8079], ["O", 0.1916, 0.6724, 0.8564], ["Be", 0.8463, 0.6747, 0.8179], ["O", 0.0449, 0.1075, 0.8829], ["Ga", 0.5703, 0.4293, 0.8372], ["O", 0.1575, 0.1315, 0.6842], ["Be", 0.8535, 0.282, 0.8924], ["O", 0.9903, 0.8543, 0.7551], ["O", 0.9763, 0.5742, 0.7267], ["O", 0.011, 0.0006, 0.965], ["O", 0.832, 0.1931, 0.9643], ["Ga", 0.5353, 0.7965, 0.7091], ["O", 0.0254, 0.2852, 0.7747], ["O", 0.367, 0.6975, 0.6349], ["Ga", 0.5736, 0.535, 0.6736], ["O", 0.0145, 0.5298, 0.6341], ["Be", 0.3125, 0.8358, 0.8618], ["Be", 0.8454, 0.0158, 0.7114], ["O", 0.5695, 0.699, 0.6796], ["Ga", 0.3241, 0.7481, 0.7903], ["O", 0.821, 0.6417, 0.9644], ["Be", 0.0915, 0.9376, 0.9497], ["O", 0.5313, 0.1565, 0.7379], ["O", 0.6715, 0.8639, 0.634], ["O", 0.9314, 0.6183, 0.8365], ["O", 0.6931, 0.4143, 0.864], ["Be", 0.1046, 0.1559, 0.8506], ["Ga", 0.1737, 0.6121, 0.7317], ["Be", 0.1528, 0.1442, 0.721], ["O", 0.2649, 0.2924, 0.7438], ["O", 0.073, 0.0691, 0.7856], ["O", 0.4619, 0.8985, 0.7663], ["O", 0.8269, 0.1542, 0.6362], ["Be", 0.2937, 0.407, 0.8411], ["Ga", 0.2763, 0.2788, 0.6585], ["O", 0.4773, 0.8649, 0.6767], ["Ga", 0.8311, 0.0113, 0.8674], ["Be", 0.1214, 0.4397, 0.7938], ["Be", 0.6983, 0.4947, 0.9429], ["Be", 0.1556, 0.8587, 0.9], ["Be", 0.8543, 0.4901, 0.8566], ["O", 0.3242, 0.1608, 0.6339], ["O", 0.6915, 0.1001, 0.8092], ["O", 0.2726, 0.0867, 0.7255], ["Be", 0.8269, 0.0002, 0.6482], ["O", 0.1271, 0.8201, 0.9635], ["O", 0.3928, 0.3922, 0.6915], ["O", 0.9964, 0.3945, 0.8194], ["O", 0.7113, 0.2593, 0.9097], ["O", 0.199, 0.8544, 0.6337], ["O", 0.2581, 0.9355, 0.8744], ["Be", 0.0872, 0.6012, 0.8827], ["O", 0.9772, 0.9956, 0.6357], ["O", 0.8109, 0.9587, 0.7809], ["O", 0.6514, 0.1486, 0.68], ["O", 0.3455, 0.6654, 0.9628], ["O", 0.7072, 0.4981, 0.6871], ["O", 0.4657, 0.1481, 0.8414], ["Be", 0.1281, 0.2842, 0.8938], ["Be", 0.5072, 0.0248, 0.6686], ["Be", 0.9251, 0.9716, 0.8068], ["O", 0.8959, 0.3962, 0.6779], ["O", 0.4883, 0.4758, 0.6364], ["O", 0.851, 0.2784, 0.7309], ["Be", 0.0941, 0.6851, 0.8319], ["O", 0.2349, 0.1413, 0.8385], ["O", 0.6856, 0.9666, 0.7246], ["Ga", 0.1103, 0.9043, 0.7903], ["O", 0.4659, 0.3272, 0.8031], ["Ga", 0.9774, 0.6406, 0.9399], ["O", 0.8286, 0.6557, 0.6351], ["O", 0.0016, 0.4982, 0.9632], ["Be", 0.6833, 0.3959, 0.9], ["O", 0.4918, 0.5011, 0.9642], ["O", 0.5473, 0.4048, 0.9162], ["O", 0.9932, 0.2919, 0.9099], ["O", 0.5202, 0.0252, 0.9628], ["O", 0.289, 0.3648, 0.909], ["O", 0.4817, 0.0227, 0.6331], ["Ga", 0.505, 0.6757, 0.945], ["O", 0.4731, 0.8984, 0.855], ["O", 0.1739, 0.3382, 0.6363], ["Ga", 0.8176, 0.5053, 0.6565], ["Ga", 0.3601, 0.9913, 0.7507], ["Be", 0.3287, 0.0192, 0.6434], ["O", 0.5326, 0.6499, 0.9063], ["Be", 0.0516, 0.5032, 0.6654], ["O", 0.8151, 0.8975, 0.9009], ["Be", 0.3767, 0.1655, 0.8125], ["O", 0.5583, 0.4492, 0.7502], ["O", 0.3095, 0.0502, 0.7855], ["O", 0.7747, 0.1516, 0.8671], ["Be", 0.9033, 0.4213, 0.7126], ["Ga", 0.6015, 0.094, 0.8464], ["O", 0.6893, 0.5629, 0.808], ["O", 0.1198, 0.4116, 0.7215], ["Ga", 0.0274, 0.7681, 0.7242], ["O", 0.6692, 0.8238, 0.857], ["Be", 0.5797, 0.4562, 0.7833], ["Be", 0.4499, 0.4753, 0.8941], ["Ga", 0.013, 0.3353, 0.9477], ["Be", 0.0039, 0.9806, 0.6728], ["Ga", 0.3756, 0.3284, 0.9397], ["Be", 0.3114, 0.0754, 0.8564], ["O", 0.9564, 0.4442, 0.8737], ["O", 0.8119, 0.5314, 0.9179], ["O", 0.3398, 0.9935, 0.6767], ["O", 0.8602, 0.9845, 0.6807], ["Be", 0.7715, 0.2439, 0.6573], ["O", 0.3273, 0.1733, 0.9631], ["Ga", 0.4459, 0.2765, 0.7339], ["Be", 0.5355, 0.8073, 0.8415], ["Ga", 0.3112, 0.4559, 0.7206], ["O", 0.0782, 0.9228, 0.9168]]}, "structure_after_r2scan": {"lattice_angstrom": [[9.228, 5.328, 0.0], [-9.228, 5.328, 0.0], [0.0, 0.0, 45.749]], "sites_fractional": [["Si", 0.0041, 0.5047, 0.5988], ["Si", 0.17, 0.833, 0.5978], ["Si", 0.9987, 0.9979, 0.6001], ["Si", 0.1682, 0.3344, 0.6005], ["Si", 0.3404, 0.6701, 0.599], ["Si", 0.3332, 0.1679, 0.5974], ["Si", 0.5013, 0.497, 0.6005], ["Si", 0.6678, 0.8376, 0.5984], ["Si", 0.4998, 0.0035, 0.598], ["Si", 0.6744, 0.3314, 0.599], ["Si", 0.8336, 0.6653, 0.5996], ["Si", 0.8338, 0.1649, 0.5999], ["C", 0.1718, 0.6676, 0.5852], ["C", 0.3333, 0.0018, 0.584], ["C", 0.1657, 0.1671, 0.5858], ["C", 0.3358, 0.5002, 0.5863], ["C", 0.5019, 0.8369, 0.5847], ["C", 0.5048, 0.333, 0.5861], ["C", 0.6664, 0.6672, 0.5865], ["C", 0.8359, 0.0012, 0.5851], ["C", 0.6692, 0.1654, 0.585], ["C", 0.836, 0.5009, 0.5849], ["C", 0.0015, 0.8328, 0.5862], ["C", 0.0011, 0.3343, 0.5869], ["Si", 0.1677, 0.6667, 0.5439], ["Si", 0.3332, 0.0004, 0.5434], ["Si", 0.1658, 0.1665, 0.5443], ["Si", 0.3337, 0.5, 0.5446], ["Si", 0.5003, 0.8341, 0.5438], ["Si", 0.5013, 0.3334, 0.5443], ["Si", 0.6662, 0.6664, 0.5446], ["Si", 0.8338, 0.0004, 0.5441], ["Si", 0.6672, 0.1663, 0.5439], ["Si", 0.8336, 0.5001, 0.544], ["Si", 0.0001, 0.8333, 0.5444], ["Si", 0.0001, 0.3332, 0.5447], ["C", 0.1667, 0.5, 0.5303], ["C", 0.3333, 0.8333, 0.5303], ["C", 0.1667, 1.0, 0.5303], ["C", 0.3333, 0.3333, 0.5303], ["C", 0.5, 0.6667, 0.5303], ["C", 0.5, 0.1667, 0.5303], ["C", 0.6667, 0.5, 0.5303], ["C", 0.8333, 0.8333, 0.5303], ["C", 0.6667, 1.0, 0.5303], ["C", 0.8333, 0.3333, 0.5303], ["C", 0.0, 0.6667, 0.5303], ["C", 0.0, 0.1667, 0.5303], ["Si", 0.1667, 0.5, 0.4889], ["Si", 0.3333, 0.8333, 0.4889], ["Si", 0.1667, 1.0, 0.4889], ["Si", 0.3333, 0.3333, 0.4889], ["Si", 0.5, 0.6667, 0.4889], ["Si", 0.5, 0.1667, 0.4889], ["Si", 0.6667, 0.5, 0.4889], ["Si", 0.8333, 0.8333, 0.4889], ["Si", 0.6667, 1.0, 0.4889], ["Si", 0.8333, 0.3333, 0.4889], ["Si", 0.0, 0.6667, 0.4889], ["Si", 0.0, 0.1667, 0.4889], ["C", 0.1667, 0.6667, 0.4752], ["C", 0.3333, 0.0, 0.4752], ["C", 0.1667, 0.1667, 0.4752], ["C", 0.3333, 0.5, 0.4752], ["C", 0.5, 0.8333, 0.4752], ["C", 0.5, 0.3333, 0.4752], ["C", 0.6667, 0.6667, 0.4752], ["C", 0.8333, 0.0, 0.4752], ["C", 0.6667, 0.1667, 0.4752], ["C", 0.8333, 0.5, 0.4752], ["C", 0.0, 0.8333, 0.4752], ["C", 0.0, 0.3333, 0.4752], ["Si", 0.1667, 0.6667, 0.4339], ["Si", 0.3333, 0.0, 0.4339], ["Si", 0.1667, 0.1667, 0.4339], ["Si", 0.3333, 0.5, 0.4339], ["Si", 0.5, 0.8333, 0.4339], ["Si", 0.5, 0.3333, 0.4339], ["Si", 0.6667, 0.6667, 0.4339], ["Si", 0.8333, 0.0, 0.4339], ["Si", 0.6667, 0.1667, 0.4339], ["Si", 0.8333, 0.5, 0.4339], ["Si", 0.0, 0.8333, 0.4339], ["Si", 0.0, 0.3333, 0.4339], ["C", 1.0, 0.5, 0.4203], ["C", 0.1667, 0.8333, 0.4203], ["C", 0.0, 0.0, 0.4203], ["C", 0.1667, 0.3333, 0.4203], ["C", 0.3333, 0.6667, 0.4203], ["C", 0.3333, 0.1667, 0.4203], ["C", 0.5, 0.5, 0.4203], ["C", 0.6667, 0.8333, 0.4203], ["C", 0.5, 1.0, 0.4203], ["C", 0.6667, 0.3333, 0.4203], ["C", 0.8333, 0.6667, 0.4203], ["C", 0.8333, 0.1667, 0.4203], ["Si", 1.0, 0.5, 0.3789], ["Si", 0.1667, 0.8333, 0.3789], ["Si", 0.0, 0.0, 0.3789], ["Si", 0.1667, 0.3333, 0.3789], ["Si", 0.3333, 0.6667, 0.3789], ["Si", 0.3333, 0.1667, 0.3789], ["Si", 0.5, 0.5, 0.3789], ["Si", 0.6667, 0.8333, 0.3789], ["Si", 0.5, 1.0, 0.3789], ["Si", 0.6667, 0.3333, 0.3789], ["Si", 0.8333, 0.6667, 0.3789], ["Si", 0.8333, 0.1667, 0.3789], ["C", 0.1667, 0.6667, 0.3651], ["C", 0.3333, 0.0, 0.3651], ["C", 0.1667, 0.1667, 0.3651], ["C", 0.3333, 0.5, 0.3651], ["C", 0.5, 0.8333, 0.3651], ["C", 0.5, 0.3333, 0.3651], ["C", 0.6667, 0.6667, 0.3651], ["C", 0.8333, 0.0, 0.3651], ["C", 0.6667, 0.1667, 0.3651], ["C", 0.8333, 0.5, 0.3651], ["C", 0.0, 0.8333, 0.3651], ["C", 0.0, 0.3333, 0.3651], ["H", 0.1667, 0.6667, 0.3417], ["H", 0.3333, 0.0, 0.3417], ["H", 0.1667, 0.1667, 0.3417], ["H", 0.3333, 0.5, 0.3417], ["H", 0.5, 0.8333, 0.3417], ["H", 0.5, 0.3333, 0.3417], ["H", 0.6667, 0.6667, 0.3417], ["H", 0.8333, 0.0, 0.3417], ["H", 0.6667, 0.1667, 0.3417], ["H", 0.8333, 0.5, 0.3417], ["H", 0.0, 0.8333, 0.3417], ["H", 0.0, 0.3333, 0.3417], ["Si", 0.9984, 0.4984, 0.0004], ["Si", 0.1583, 0.828, 0.9992], ["Si", 0.9991, 0.9992, 0.9997], ["Si", 0.1655, 0.3311, 0.001], ["Si", 0.3345, 0.6656, 0.9981], ["Si", 0.3294, 0.1655, 0.999], ["Si", 0.497, 0.4974, 0.0005], ["Si", 0.6638, 0.8309, 0.9985], ["Si", 0.4989, 0.0004, 0.9985], ["Si", 0.6642, 0.3351, 0.0019], ["Si", 0.8306, 0.6641, 0.0014], ["Si", 0.8292, 0.1667, 0.0009], ["C", 0.1662, 0.6652, 0.0123], ["C", 0.3289, 0.9969, 0.0117], ["C", 0.1652, 0.1655, 0.0141], ["C", 0.3321, 0.4992, 0.0137], ["C", 0.4985, 0.8337, 0.0128], ["C", 0.4963, 0.3316, 0.0139], ["C", 0.6639, 0.6646, 0.0136], ["C", 0.8308, 0.9994, 0.0124], ["C", 0.6635, 0.1669, 0.014], ["C", 0.8334, 0.4988, 0.0146], ["C", 0.9961, 0.8313, 0.0143], ["C", 0.9981, 0.3324, 0.0138], ["Si", 0.167, 0.6667, 0.0544], ["Si", 0.3322, 0.9991, 0.0541], ["Si", 0.1667, 0.1663, 0.055], ["Si", 0.3335, 0.5001, 0.0549], ["Si", 0.4996, 0.8334, 0.0543], ["Si", 0.4988, 0.3329, 0.0552], ["Si", 0.6659, 0.6664, 0.0549], ["Si", 0.8327, 0.9996, 0.0545], ["Si", 0.6659, 0.1663, 0.0552], ["Si", 0.8337, 0.4998, 0.0555], ["Si", 0.9994, 0.8331, 0.0551], ["Si", 0.9997, 0.3332, 0.0552], ["C", 0.1667, 0.5, 0.0687], ["C", 0.3333, 0.8333, 0.0687], ["C", 0.1667, 1.0, 0.0687], ["C", 0.3333, 0.3333, 0.0687], ["C", 0.5, 0.6667, 0.0687], ["C", 0.5, 0.1667, 0.0687], ["C", 0.6667, 0.5, 0.0687], ["C", 0.8333, 0.8333, 0.0687], ["C", 0.6667, 1.0, 0.0687], ["C", 0.8333, 0.3333, 0.0687], ["C", 0.0, 0.6667, 0.0687], ["C", 0.0, 0.1667, 0.0687], ["Si", 0.1667, 0.5, 0.1101], ["Si", 0.3333, 0.8333, 0.1101], ["Si", 0.1667, 1.0, 0.1101], ["Si", 0.3333, 0.3333, 0.1101], ["Si", 0.5, 0.6667, 0.1101], ["Si", 0.5, 0.1667, 0.1101], ["Si", 0.6667, 0.5, 0.1101], ["Si", 0.8333, 0.8333, 0.1101], ["Si", 0.6667, 1.0, 0.1101], ["Si", 0.8333, 0.3333, 0.1101], ["Si", 0.0, 0.6667, 0.1101], ["Si", 0.0, 0.1667, 0.1101], ["C", 0.1667, 0.6667, 0.1239], ["C", 0.3333, 0.0, 0.1239], ["C", 0.1667, 0.1667, 0.1239], ["C", 0.3333, 0.5, 0.1239], ["C", 0.5, 0.8333, 0.1239], ["C", 0.5, 0.3333, 0.1239], ["C", 0.6667, 0.6667, 0.1239], ["C", 0.8333, 0.0, 0.1239], ["C", 0.6667, 0.1667, 0.1239], ["C", 0.8333, 0.5, 0.1239], ["C", 0.0, 0.8333, 0.1239], ["C", 0.0, 0.3333, 0.1239], ["Si", 0.1667, 0.6667, 0.1651], ["Si", 0.3333, 0.0, 0.1651], ["Si", 0.1667, 0.1667, 0.1651], ["Si", 0.3333, 0.5, 0.1651], ["Si", 0.5, 0.8333, 0.1651], ["Si", 0.5, 0.3333, 0.1651], ["Si", 0.6667, 0.6667, 0.1651], ["Si", 0.8333, 0.0, 0.1651], ["Si", 0.6667, 0.1667, 0.1651], ["Si", 0.8333, 0.5, 0.1651], ["Si", 0.0, 0.8333, 0.1651], ["Si", 0.0, 0.3333, 0.1651], ["C", 1.0, 0.5, 0.1788], ["C", 0.1667, 0.8333, 0.1788], ["C", 0.0, 0.0, 0.1788], ["C", 0.1667, 0.3333, 0.1788], ["C", 0.3333, 0.6667, 0.1788], ["C", 0.3333, 0.1667, 0.1788], ["C", 0.5, 0.5, 0.1788], ["C", 0.6667, 0.8333, 0.1788], ["C", 0.5, 1.0, 0.1788], ["C", 0.6667, 0.3333, 0.1788], ["C", 0.8333, 0.6667, 0.1788], ["C", 0.8333, 0.1667, 0.1788], ["Si", 1.0, 0.5, 0.2201], ["Si", 0.1667, 0.8333, 0.2201], ["Si", 0.0, 0.0, 0.2201], ["Si", 0.1667, 0.3333, 0.2201], ["Si", 0.3333, 0.6667, 0.2201], ["Si", 0.3333, 0.1667, 0.2201], ["Si", 0.5, 0.5, 0.2201], ["Si", 0.6667, 0.8333, 0.2201], ["Si", 0.5, 1.0, 0.2201], ["Si", 0.6667, 0.3333, 0.2201], ["Si", 0.8333, 0.6667, 0.2201], ["Si", 0.8333, 0.1667, 0.2201], ["C", 0.1667, 0.6667, 0.2339], ["C", 0.3333, 0.0, 0.2339], ["C", 0.1667, 0.1667, 0.2339], ["C", 0.3333, 0.5, 0.2339], ["C", 0.5, 0.8333, 0.2339], ["C", 0.5, 0.3333, 0.2339], ["C", 0.6667, 0.6667, 0.2339], ["C", 0.8333, 0.0, 0.2339], ["C", 0.6667, 0.1667, 0.2339], ["C", 0.8333, 0.5, 0.2339], ["C", 0.0, 0.8333, 0.2339], ["C", 0.0, 0.3333, 0.2339], ["H", 0.1667, 0.6667, 0.2573], ["H", 0.3333, 0.0, 0.2573], ["H", 0.1667, 0.1667, 0.2573], ["H", 0.3333, 0.5, 0.2573], ["H", 0.5, 0.8333, 0.2573], ["H", 0.5, 0.3333, 0.2573], ["H", 0.6667, 0.6667, 0.2573], ["H", 0.8333, 0.0, 0.2573], ["H", 0.6667, 0.1667, 0.2573], ["H", 0.8333, 0.5, 0.2573], ["H", 0.0, 0.8333, 0.2573], ["H", 0.0, 0.3333, 0.2573], ["O", 0.9781, 0.0811, 0.7315], ["Be", 0.9868, 0.2605, 0.7391], ["Ga", 0.659, 0.1825, 0.9463], ["Be", 0.2132, 0.9983, 0.6935], ["O", 0.4806, 0.745, 0.8088], ["O", 0.4236, 0.4497, 0.8573], ["O", 0.1323, 0.3236, 0.8594], ["O", 0.3756, 0.6325, 0.7283], ["Be", 0.0255, 0.377, 0.8503], ["Be", 0.5245, 0.7683, 0.6537], ["O", 0.7049, 0.3267, 0.6346], ["O", 0.0934, 0.6769, 0.9076], ["O", 0.9337, 0.8218, 0.8136], ["O", 0.9331, 0.0684, 0.8318], ["Ga", 0.88, 0.1787, 0.8054], ["Be", 0.9471, 0.9722, 0.7591], ["O", 0.1787, 0.5588, 0.773], ["O", 0.2114, 0.7952, 0.7353], ["O", 0.1602, 0.329, 0.9653], ["Ga", 0.6678, 0.124, 0.7189], ["O", 0.1653, 0.6131, 0.6838], ["O", 0.6636, 0.345, 0.9654], ["Ga", 0.2742, 0.77, 0.6616], ["O", 0.0478, 0.8641, 0.6907], ["Ga", 0.1909, 0.2464, 0.7821], ["Ga", 0.6164, 0.9064, 0.786], ["Be", 0.6525, 0.7554, 0.8896], ["O", 0.1744, 0.7683, 0.8065], ["O", 0.6566, 0.8161, 0.9632], ["Be", 0.963, 0.9546, 0.9049], ["O", 0.2392, 0.3935, 0.8076], ["O", 0.1783, 0.6499, 0.8558], ["Be", 0.8358, 0.6578, 0.8175], ["O", 0.0294, 0.0889, 0.8838], ["Ga", 0.5572, 0.4193, 0.8376], ["O", 0.1526, 0.1212, 0.6843], ["Be", 0.8377, 0.2654, 0.8926], ["O", 0.9819, 0.8391, 0.7547], ["O", 0.9676, 0.5595, 0.7263], ["O", 0.0102, 0.995, 0.9647], ["O", 0.828, 0.189, 0.9644], ["Ga", 0.526, 0.7822, 0.7089], ["O", 0.015, 0.2667, 0.7739], ["O", 0.3639, 0.691, 0.635], ["Ga", 0.571, 0.5269, 0.6728], ["O", 0.0106, 0.5257, 0.6344], ["Be", 0.2994, 0.8129, 0.8617], ["Be", 0.8385, 0.001, 0.7114], ["O", 0.5638, 0.6893, 0.6795], ["Ga", 0.3133, 0.727, 0.7898], ["O", 0.8236, 0.6403, 0.9656], ["Be", 0.0809, 0.9217, 0.9495], ["O", 0.5221, 0.1356, 0.7375], ["O", 0.6678, 0.8585, 0.6342], ["O", 0.9202, 0.5992, 0.8355], ["O", 0.6806, 0.4021, 0.8638], ["Be", 0.0916, 0.1357, 0.8513], ["Ga", 0.1648, 0.5957, 0.7308], ["Be", 0.1458, 0.1303, 0.7208], ["O", 0.2596, 0.2793, 0.7436], ["O", 0.0652, 0.0529, 0.7857], ["O", 0.4516, 0.8776, 0.766], ["O", 0.8237, 0.1487, 0.6362], ["Be", 0.2769, 0.3901, 0.8407], ["Ga", 0.27, 0.2689, 0.6582], ["O", 0.4711, 0.8556, 0.6771], ["Ga", 0.8181, 0.9929, 0.8676], ["Be", 0.1061, 0.4196, 0.7931], ["Be", 0.7085, 0.497, 0.9483], ["Be", 0.1382, 0.8367, 0.8992], ["Be", 0.8395, 0.4707, 0.8555], ["O", 0.3218, 0.1547, 0.6341], ["O", 0.6786, 0.0772, 0.8093], ["O", 0.2638, 0.0708, 0.7257], ["Be", 0.8239, 0.9945, 0.648], ["O", 0.1245, 0.8125, 0.9633], ["O", 0.3895, 0.3819, 0.6908], ["O", 0.9798, 0.3704, 0.8186], ["O", 0.7003, 0.2507, 0.9098], ["O", 0.1967, 0.8487, 0.6337], ["O", 0.2434, 0.9121, 0.874], ["Be", 0.0734, 0.5784, 0.882], ["O", 0.9748, 0.9912, 0.6357], ["O", 0.804, 0.9468, 0.7811], ["O", 0.6462, 0.1394, 0.68], ["O", 0.3445, 0.6592, 0.9626], ["O", 0.7086, 0.4962, 0.6867], ["O", 0.45, 0.1203, 0.8409], ["Be", 0.1132, 0.2689, 0.8942], ["Be", 0.5023, 0.0156, 0.6685], ["Be", 0.9174, 0.955, 0.807], ["O", 0.8908, 0.386, 0.6776], ["O", 0.4871, 0.4723, 0.636], ["O", 0.8444, 0.2652, 0.7303], ["Be", 0.0831, 0.6653, 0.8312], ["O", 0.2212, 0.1209, 0.8393], ["O", 0.6793, 0.9515, 0.7246], ["Ga", 0.1018, 0.8869, 0.7899], ["O", 0.4553, 0.3094, 0.8039], ["Ga", 0.9699, 0.6304, 0.9394], ["O", 0.8263, 0.6522, 0.635], ["O", 0.9966, 0.4916, 0.9631], ["Be", 0.664, 0.3844, 0.9003], ["O", 0.4975, 0.494, 0.9632], ["O", 0.5133, 0.3733, 0.9102], ["O", 0.9793, 0.2784, 0.91], ["O", 0.5166, 0.0208, 0.963], ["O", 0.27, 0.3527, 0.9092], ["O", 0.4786, 0.0163, 0.6333], ["Ga", 0.5031, 0.6666, 0.9448], ["O", 0.4599, 0.8735, 0.8552], ["O", 0.1706, 0.3325, 0.6365], ["Ga", 0.8176, 0.5015, 0.6557], ["Ga", 0.3516, 0.9725, 0.7507], ["Be", 0.326, 0.0125, 0.6433], ["O", 0.5193, 0.6341, 0.906], ["Be", 0.0466, 0.4923, 0.6652], ["O", 0.7983, 0.8799, 0.9014], ["Be", 0.3697, 0.1464, 0.8126], ["O", 0.5553, 0.4265, 0.7508], ["O", 0.3016, 0.0336, 0.7853], ["O", 0.7595, 0.1315, 0.8677], ["Be", 0.8921, 0.4077, 0.712], ["Ga", 0.5873, 0.0696, 0.8464], ["O", 0.6783, 0.5479, 0.808], ["O", 0.1133, 0.3954, 0.721], ["Ga", 0.0192, 0.7536, 0.7235], ["O", 0.6598, 0.8041, 0.8564], ["Be", 0.5712, 0.4366, 0.7838], ["Be", 0.431, 0.4532, 0.8931], ["Ga", 0.0084, 0.3283, 0.9476], ["Be", 0.9991, 0.9716, 0.6723], ["Ga", 0.3678, 0.3184, 0.9386], ["Be", 0.2974, 0.053, 0.8563], ["O", 0.9401, 0.4243, 0.8728], ["O", 0.7915, 0.5219, 0.9193], ["O", 0.3353, 0.9861, 0.6767], ["O", 0.8558, 0.9759, 0.6805], ["Be", 0.7658, 0.2364, 0.6571], ["O", 0.328, 0.1703, 0.9631], ["Ga", 0.4376, 0.2565, 0.7346], ["Be", 0.5232, 0.7836, 0.8414], ["Ga", 0.3042, 0.4407, 0.7196], ["O", 0.058, 0.8965, 0.9166]]}, "definitions": "The barrier for holes is the channel's valence edge less the insulator's, and that for electrons is the insulator's conduction edge less the channel's. By our own rule, the glass's valence edge passes over one filled level for every 20 anions, which in oxides usually puts it 0.2 to 0.7 eV under the highest, and with nitrogen can put it further. Its conduction edge passes over up to as many empty levels that are spread over fewer than ten atoms.", "run_times": ["r²SCAN and HSE06 on the channel's crystal (8 atoms): 8 s on 16 vCPUs (Intel Xeon).", "melt, quench and vibrations of the glass with PET-MAD, 6 runs (132 atoms): 1,342 to 3,944 s each on 4 vCPUs (AMD EPYC, Intel Xeon).", "r²SCAN relaxation of the glass in the DFT code, 6 runs (132 atoms): 163 to 310 s each on 16 vCPUs (AMD EPYC, Intel Xeon).", "levels of the glass in the DFT code, once with HSE06 and twice with dielectric-dependent PBE0, 6 runs (132 atoms): 235 to 368 s each on 16 vCPUs (AMD EPYC).", "melt and quench of the insulator on the channel with PET-MAD, 10 runs (312 atoms): 1,111 to 2,030 s each on 16 vCPUs (AMD EPYC, Intel Xeon).", "r²SCAN relaxation of the stack in the DFT code, 10 runs (408 atoms): 154 to 511 s each on 16 vCPUs (AMD EPYC, Intel Xeon)."]}